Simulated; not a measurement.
{"formula": "Cs8As2Se", "space_group": "Immm", "property": "electric field gradients and quadrupole couplings", "method": {"name": "r²SCAN+rVV10", "program": "dft", "known_error": "In our tests on 74 crystals, 83 quadrupole couplings of various elements lay typically 10% from the measured ones, and within 25% four times in five, though small ones can be far off."}, "notes": ["The gradients are for atoms at rest. Vzz is the tensor's principal value of largest size. A coupling is the size of eQVzz/h, for the isotope's tabulated quadrupole moment Q (Stone, IAEA, INDC(NDS)-0833, 2021). A site's number counts its element's sites in the structure's order."], "caution": "Some of these results are doubtful; see the notes after them.", "values": {"sites": {"Cs1": {"Vzz_1e21_V_per_m2": -2.39, "asymmetry": 0.87, "isotope": "133Cs", "quadrupole_coupling_size_MHz": 0.198, "highest_NQR_line_MHz": 0.039}, "Cs2": {"Vzz_1e21_V_per_m2": -3.19, "asymmetry": 0.89, "isotope": "133Cs", "quadrupole_coupling_size_MHz": 0.264, "highest_NQR_line_MHz": 0.052}, "Cs3": {"Vzz_1e21_V_per_m2": 3.25, "asymmetry": 0.42, "isotope": "133Cs", "quadrupole_coupling_size_MHz": 0.269, "highest_NQR_line_MHz": 0.057}, "As": {"Vzz_1e21_V_per_m2": -4.25, "asymmetry": 0.11, "Vzz_axis": "along a", "isotope": "75As", "quadrupole_coupling_size_MHz": 31.9, "highest_NQR_line_MHz": 16.0}, "Se": {"Vzz_1e21_V_per_m2": 5.86, "asymmetry": 0.09}}}, "structure": {"cell": {"a": 6.02, "b": 8.684, "c": 18.138}, "sites": [["Cs", "4g", 0, 0.2723, 0], ["Cs", "4i", 0, 0, 0.1795], ["Cs", "8l", 0, 0.2329, 0.3506], ["As", "4j", 0.5, 0, 0.3181], ["Se", "2b", 0, 0.5, 0.5]], "relaxed_in": "r²SCAN+rVV10", "starting_structure": "a calculated one from the Alexandria database"}, "ground_state": {"method": "r²SCAN+rVV10", "program": "dft", "energy_above_hull_meV_per_atom": 3, "magnetic_order": "none"}, "notes_on_the_results": {"notes": ["By Löwdin's projections, As's p orbital along the axis of Vzz holds 1.31 electrons, and the two across it 1.29 each on average. These counts move charge from anions to cations, so they compare only between sites with like neighbours, and to about 0.03 electron. In our tests an imbalance of under 0.2 electron followed the gradient poorly.", "Where the asymmetry is near 1, Vzz's sign and axis say little.", "The remaining notes are on the crystal's structure and ground state.", "At its size, the gap in r²SCAN+rVV10 is typically 20 to 40% too narrow, by our tests, and can be under half the real one."]}, "run_times": {"this_property": ["r²SCAN+rVV10 single point with electric field gradients (11 atoms, 72 k-points): 36 s on 4 vCPUs (Intel Xeon).", "r²SCAN+rVV10 single point (11 atoms, 72 k-points): 64 s on 4 vCPUs (Intel Xeon).", "Together these used 6.7 vCPU-minutes."]}}